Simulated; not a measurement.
{"formula": "CoSbS", "space_group": "P2_13", "property": "surface energy and band edges", "of": {"face": "(1 1 0)", "termination": "half a plane of S, with Co at 0.92 Å beneath it as cut"}, "method": {"name": "r²SCAN on a slab, with HSE06 for the band edges that are marked so", "program": "dft", "known_error": "In our tests on ten faces, ionisation energies were on average 0.4 eV off in HSE06 and 0.8 in r²SCAN, and up to 1.1 and 1.7 too low (MgO), and seven faces' affinities 0.3 and 0.4 eV off on average, and up to 0.9 and 1.2; the surface energy is untested."}, "notes": ["The slab has no spin, so any moment that Co would take up at the face is left out.", "The band edges given are the crystal's own.", "The surface stress is rough: in our test on one face of a metal, it went from 0.8 to 1.9 N/m with the mesh and the thickness.", "The cut leaves half of one plane on each side, and a face that ends in a whole plane can have very different values.", "The cut breaks 8.3 Co–S (2.34 Å), 4.2 Co–Sb (2.51 Å) and 4.2 Sb–S (2.51 Å) bonds per nm², for the two new faces together.", "The slab is bare and stoichiometric. A learned potential (PET-OMat) chose its cut and starting positions, from which r²SCAN relaxed it, with its middle held. A reconstruction may have been missed.", "The values leave out spin–orbit coupling.", "The remaining notes are on the crystal's structure and ground state.", "A real form can lie above another if it is made at high pressure or temperature. DFT can also misrank two forms, as r²SCAN puts rutile above anatase, and hcp Co above bcc."], "caution": "Some of these results are doubtful; see the notes after them.", "values": {"surface_energy_J_per_m2": 1.26, "ionisation_energy_eV": 5.25, "electron_affinity_eV": 4.44, "ionisation_energy_hse06_eV": 5.49, "electron_affinity_hse06_eV": 4.09, "work_function_eV": 5.07, "gap_at_face_eV": 0.0, "tensile_surface_stress_averaged_over_directions_N_per_m": 0.8, "outer_atoms_move_out_from_slab_middle_A": {"S": -0.22}}, "structure": {"cell": {"a": 5.832}, "sites": [["Co", "4a", 0.017, 0.017, 0.017], ["Sb", "4a", 0.3734, 0.3734, 0.3734], ["S", "4a", 0.6216, 0.6216, 0.6216]], "relaxed_in": "r²SCAN", "starting_structure": "a calculated one from the Materials Project", "slab": {"atoms": 60, "thickness_A": 20.6, "surface_cell": {"a": 5.83, "b": 8.25, "gamma": 90.0}}}, "ground_state": {"method": "r²SCAN", "program": "dft", "energy_above_hull_meV_per_atom": 21, "magnetic_order": "none"}, "notes_on_the_results": {"notes": ["The face has states of its own at the Fermi level. Moments or a larger reconstruction could open a gap and lower the energy.", "The band edges in HSE06 rest on its gap for the crystal, of 1.40 eV. If this gap lies between the filled and the empty d levels of Co, HSE06 may overstate it, since in pyrite it sets such levels over 1 eV farther apart than GW does (Zhang and Jiang, 2021, Front. Chem. 9, 747972).", "HSE06 was run on a mesh that is coarse for a slab with no gap, so its band edges are less sure.", "Another cut of this face gives 1.19 J/m², as the mean of its two sides.", "The remaining notes are on the crystal's structure and ground state.", "The crystal lies 21 meV per atom above another structure of this formula, a measured one (COD 9004094) in space group Pbca.", "Without spin–orbit coupling, a narrow gap in r²SCAN of a compound of Sb, Te, Hg or Tl can be too wide as well as too narrow."]}, "run_times": {"this_property": ["The learned potential PET-OMat, first guess at the structure, which DFT may not use (12 atoms): 12 s on 4 vCPUs (AMD EPYC).", "The learned potential PET-OMat, screening and relaxations of candidate slabs, 3 runs (at most 128 atoms): from 76 s (1 face) to 3.2 min (7 faces) on 16 vCPUs (AMD EPYC), summing to 5.8 min.", "r²SCAN relaxation in a fixed cell, 3 runs (cell with vacuum): from 58 s (24 atoms, 16 k-points, 5 steps) to 5.9 min (48 atoms, 8 k-points, 18 steps) on 4 vCPUs, summing to 9.8 min.", "r²SCAN relaxation in a fixed cell (36 atoms, 35 k-points, cell with vacuum, 5 steps): 3.5 min on 16 vCPUs (Intel Xeon).", "r²SCAN single point, 5 runs: from 22 s (12 atoms, 150 k-points) to 2.9 min (24 atoms, 25 k-points, cell with vacuum) on 4 vCPUs, summing to 8.3 min.", "r²SCAN single point (36 atoms, 70 k-points, cell with vacuum): 88 s on 16 vCPUs (AMD EPYC).", "r²SCAN relaxation in a fixed cell, 6 runs (cell with vacuum): from 26 s (36 atoms, 16 k-points, 4 steps) to 3.3 min (60 atoms, 35 k-points, 7 steps) on 16 vCPUs (AMD EPYC), summing to 8.9 min.", "r²SCAN single point, 10 runs (cell with vacuum): from 15 s (36 atoms, 12 k-points) to 3.5 min (60 atoms, 70 k-points) on 16 vCPUs (AMD EPYC), summing to 13 min.", "r²SCAN single point, 2 runs: 16 s (12 atoms, 180 k-points) and 17 s (24 atoms, 9 k-points, cell with vacuum) on 4 vCPUs (AMD EPYC).", "r²SCAN single point with band energies, 3 runs (cell with vacuum): from 52 s (36 atoms, 25 k-points, bands at 28 k-points) to 3.4 min (60 atoms, 70 k-points, bands at 22 k-points) on 16 vCPUs (AMD EPYC), summing to 6.5 min.", "r²SCAN single point with band energies (12 atoms, 5×5×5 k-mesh, bands at 1 k-point): 5 s on 4 vCPUs (AMD EPYC).", "HSE06 single point with band energies (12 atoms, 5×5×5 k-mesh, bands at 5 k-points): 44 s on 16 vCPUs (AMD EPYC).", "HSE06 single point, 4 runs (cell with vacuum): from 57 s (24 atoms, 9 k-points) to 2.9 min (48 atoms, 6 k-points) on 16 vCPUs (AMD EPYC), summing to 9.0 min.", "Together these used 14 vCPU-hours.", "These runs were for 4 cuts of its faces together."]}}